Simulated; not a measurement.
{"formula": "Cs3SmEr2Se6", "space_group": "C2/m", "property": "effective masses", "method": {"name": "r²SCAN+rVV10 without spin–orbit coupling or phonons, as the bare bands' conductivity masses, averaged over each edge's carriers at 300 K", "program": "Our DFT code and BoltzTraP2 26.3.1", "known_error": "We have no test with 4f electrons in the core, and in our tests against HSE06 with spin–orbit coupling, r²SCAN's mean masses were 8% off for the electrons of 12 semiconductors and 13% off for the holes of nine, which were mostly too light."}, "notes": ["A carrier's mass is the harmonic mean over directions.", "The distance to the next band is the least at one k-point, among the states within 0.1 eV of the edge.", "Real 4f levels, which are left out, can lie within the gap, and then take the place of a band edge.", "Coordinates of k are in the reciprocal axes of the conventional cell.", "The remaining notes are on the crystal's structure and ground state.", "Sm and Er are calculated as trivalent, with their 4f electrons held in the core, so those moments and levels are left out. Their PAW files are pslibrary's, regenerated with an added f projector that was set by agreement with VASP.", "Sm's empty 4f level may really lie below the conduction band, and narrow the gap.", "The gap in r²SCAN+rVV10 is usually too narrow, unless a real 4f level lies inside it."], "caution": "Some of these results are doubtful; see the notes after them.", "structure": {"cell": {"a": 7.288, "b": 12.623, "c": 8.661, "beta": 106.3}, "sites": [["Cs", "2a", 0, 0, 0], ["Cs", "4g", 0, 0.3353, 0], ["Sm", "2d", 0, 0.5, 0.5], ["Er", "4h", 0, 0.1668, 0.5], ["Se", "4i", 0.2213, 0, 0.6861], ["Se", "8j", 0.2327, 0.3296, 0.687]], "relaxed_in": "r²SCAN+rVV10", "starting_structure": "a calculated one from the Alexandria database"}, "values": {"electron_mass_mₑ": 0.46, "electron_masses_by_direction_mₑ": {"along a": 0.43, "along b": 0.43, "normal to the ab plane": 0.56}, "electron_density_of_states_mass_mₑ": 1.2, "effective_density_of_conduction_states_at_300_K_per_cm3": 3.1e+19, "conduction_bottom_at": "zone-boundary point k = (0.5, 0.5, −0.5)", "distance_to_the_next_conduction_band_eV": 0.51, "hole_mass_mₑ": 0.77, "hole_masses_by_direction_mₑ": {"along b": 0.55, "along a": 0.55, "normal to the ab plane": 4.0}, "hole_density_of_states_mass_mₑ": 1.5, "effective_density_of_valence_states_at_300_K_per_cm3": 4.5e+19, "valence_top_at": "Γ", "distance_to_the_next_valence_band_eV": 0.0}, "ground_state": {"method": "r²SCAN+rVV10", "program": "our DFT code", "energy_above_hull_meV_per_atom": 2, "magnetic_order_without_4f_moments": "none"}, "notes_on_the_results": {"notes": ["Two bands meet at the valence top, to within 5 meV.", "HSE06 puts the conduction bottom at zone-boundary point k = (0, 1, 0), so the electrons' masses may differ from these."]}, "run_times": {"this_property": ["Our DFT code, r²SCAN+rVV10 single point with band energies, 6 runs (12 atoms, 24 k-points): from 14 s (bands at 53 k-points) to 58 s (bands at 320 k-points) on 16 vCPUs (Intel Xeon), summing to 3.6 min.", "BoltzTraP2, band interpolation and Boltzmann transport (12 atoms, 6 bands, 612 irreducible k-points): 28 s on 4 vCPUs (Intel Xeon).", "Together these used 60 vCPU-minutes."]}}